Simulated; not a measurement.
{"material": "amorphous W₆₄Nb₃₆", "nominal_atomic_percent": {"Nb": 36.0, "W": 64.0}, "how_its_cells_were_made": "The learned potential PET-MAD-S 1.6 cooled 6 melts of about 100 atoms (starting temperature 2900 to 3300 K) at 24 to 230 K/ps, with its pressure corrected to DFT's, to 45% of their starting temperature, and then to 300 K in a few ps. VASP, in r²SCAN at one k-point, without spin, then relaxed each glass's atoms and volume at 0 K. So fast a quench leaves more disorder than a real glass has, and the composition may really crystallise or unmix.", "cell": "Number 3 of 6. One cell's values scatter about the glass's.", "atoms_in_the_cell": {"Nb": 36, "W": 64}, "structure": {"method": "A learned potential's quench, relaxed in r²SCAN by VASP.", "cubic_cell_side_angstrom": 11.989, "positions_angstrom": {"Nb": [[0.6, 3.08, 6.95], [0.61, 5.8, 11.76], [4.02, 11.35, 4.81], [9.65, 3.51, 7.74], [5.91, 8.76, 10.44], [2.27, 11.83, 9.3], [6.12, 0.93, 4.58], [7.59, 6.99, 0.35], [3.73, 7.94, 4.84], [9.28, 6.26, 7.23], [3.09, 4.84, 0.98], [11.58, 7.81, 6.47], [8.5, 1.83, 3.63], [10.44, 7.99, 11.28], [7.78, 7.33, 9.32], [5.8, 5.53, 11.25], [5.32, 6.89, 2.71], [3.37, 9.59, 2.4], [2.5, 7.57, 7.35], [11.55, 1.01, 2.2], [8.73, 0.95, 6.92], [6.68, 11.83, 11.47], [2.42, 4.92, 8.4], [9.84, 6.68, 4.09], [4.24, 7.81, 0.26], [6.01, 9.6, 4.26], [8.24, 8.43, 2.82], [3.04, 9.17, 9.54], [9.91, 10.89, 2.57], [11.32, 8.03, 1.83], [10.66, 2.11, 5.27], [11.64, 11.66, 5.04], [8.5, 9.88, 11.81], [3.79, 2.35, 3.32], [9.12, 1.14, 0.58], [1.95, 0.68, 6.18]], "W": [[6.89, 6.84, 4.89], [7.59, 4.47, 9.38], [10.0, 5.87, 1.19], [3.57, 10.2, 7.09], [2.47, 2.3, 8.58], [3.96, 1.86, 0.72], [11.81, 3.38, 9.55], [5.73, 8.47, 7.24], [4.78, 11.78, 2.13], [6.7, 2.73, 6.53], [10.09, 10.64, 7.22], [1.98, 0.3, 3.19], [4.38, 1.28, 10.23], [8.43, 11.02, 4.79], [9.59, 11.64, 9.93], [7.82, 5.2, 2.78], [5.01, 6.38, 8.82], [6.89, 5.48, 7.03], [3.58, 3.07, 6.01], [11.16, 4.91, 5.42], [6.99, 1.27, 8.91], [4.57, 0.89, 7.43], [0.65, 7.66, 9.49], [10.36, 3.69, 2.87], [8.43, 8.67, 6.15], [5.15, 3.54, 8.5], [9.23, 2.26, 10.11], [10.26, 8.57, 8.79], [1.05, 3.0, 4.29], [7.78, 10.11, 8.79], [0.94, 7.47, 4.18], [8.57, 4.25, 5.17], [1.79, 2.57, 11.13], [10.64, 9.25, 4.55], [8.33, 4.07, 0.27], [0.03, 10.37, 9.94], [7.39, 11.43, 2.29], [3.86, 4.02, 10.63], [0.66, 10.12, 2.61], [4.42, 5.62, 6.16], [1.87, 11.86, 0.49], [11.03, 3.41, 0.23], [1.69, 9.88, 5.06], [1.73, 5.44, 5.75], [6.63, 11.11, 6.67], [5.21, 10.95, 9.05], [6.07, 9.43, 1.31], [5.82, 4.05, 4.32], [11.79, 5.62, 8.09], [11.4, 0.86, 8.2], [0.77, 10.13, 7.51], [11.19, 10.67, 0.34], [2.93, 6.54, 10.44], [3.09, 5.06, 3.59], [11.72, 0.99, 11.05], [1.46, 8.92, 11.98], [0.35, 5.32, 2.65], [4.05, 10.69, 11.65], [5.57, 4.29, 1.64], [9.89, 5.37, 10.23], [6.39, 2.68, 11.19], [1.31, 2.89, 1.68], [6.5, 1.95, 1.88], [2.23, 7.25, 1.97]]}}, "density": {"method": "The volume that VASP's r²SCAN gave after the learned potential's quench.", "known_error": "Against 31 measured amorphous metals it was 3% high on average, and its root-mean-square error in a change was 9%.", "g_per_cm3": 14.6}, "resistivity": {"method": "Calculated by the Kubo–Greenwood formula, in r²SCAN without spin, by our plane-wave PAW DFT code, at 500 eV on a shifted 3×3×3 mesh. The formula's delta function is broadened to a half-width of 0.1 eV at 1/e of its height. The conductivity is averaged over the axes. The structure is VASP's relaxed one, with no thermal motion, so the temperature enters only by the Fermi function. Spin–orbit coupling, localisation beyond the cell, and a real sample's impurities, voids and surfaces are left out.", "known_error": "It narrowly missed our bar on 93 measured amorphous metals with under 40% of Mn, Fe and Co. It was about 10% low on average, and the root-mean-square error of the logarithm was 26% (32% among films), against 53% for one constant. By a split made afterwards, the 71 that are based on transition metals give 21% against 28%, with 83% of clearly different pairs in the right order, where our bar is 85%. All ten that measure over 300 µΩ cm came out at 0.4 to 0.7 of that. Only one of the 93 held nitrogen, and none was a boride or phosphide of an early transition metal.", "at_300_k_microohm_cm": 125.0, "at_other_broadenings_microohm_cm": {"0.05 eV": 126.0, "0.2 eV": 127.0, "0.4 eV": 122.0}, "notes_on_the_results": {"cautions": ["Among the checked alloys that were calculated at 100 to 200 µΩ cm, one constant did as well as this method (22%), so a small difference from another such alloy may not be real."]}}, "density_of_states": {"method": "Our sums over the same levels, in r²SCAN without spin, by our plane-wave PAW DFT code, each broadened by exp(−x²/s²) with s = 0.15 eV, and counting both spins.", "known_error": "It wasn't checked against measurements. A measured Sommerfeld coefficient is larger than the bare one, by the electrons' coupling to vibrations and spins.", "at_the_fermi_level_per_ev_and_atom": 0.76}, "run_times": ["r²SCAN ground state and Kubo–Greenwood sums in our DFT code (100 atoms): 360 s on 16 vCPUs (AMD EPYC)."]}